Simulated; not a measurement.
{"title": "H₂O breaking the Si–O back bond of (*O)₂SiF₂, with a second H₂O as the proton's relay, on α-quartz SiO₂(0001) with 9.7 geminal silanols per nm²", "sort": "cleavage of a back bond", "process": "chemical etching, by neutral molecules or atoms in a vacuum, with no ions, light or solvent", "equation": "(*O)₂SiF₂ + H₂O(g) + H₂O(g) → (*O)SiF₂(OH) + *OH + H₂O(g)", "notation": "A star marks an atom that is bound to the rest of the solid, a dot a dangling bond, and (g) one molecule or atom in the gas.", "surface": "α-quartz SiO₂(0001) with 9.7 geminal silanols per nm². On the reacting Si atom, F and F took the place of OH and OH.", "molecules": ["H₂O, water"], "series": [{"series": "A molecule breaks one of a surface atom's bonds (the proton's relay: H₂O; the surface: α-quartz SiO₂(0001) with 9.7 geminal silanols per nm²; the site: 1; the bond: to *O (a back bond); the atom's end groups: F₂; the atom's bonds to the solid: 2)", "what_changes": "the etchant", "here": "H₂O"}, {"series": "A molecule breaks one of a surface atom's bonds (the etchant: H₂O; the surface: α-quartz SiO₂(0001) with 9.7 geminal silanols per nm²; the site: 1; the bond: to *O (a back bond); the atom's end groups: F₂; the atom's bonds to the solid: 2)", "what_changes": "the proton's relay", "here": "H₂O"}, {"series": "A molecule breaks one of a surface atom's bonds (the etchant: H₂O; the proton's relay: H₂O; the surface: α-quartz SiO₂(0001) with 9.7 geminal silanols per nm²; the site: 1; the bond: to *O (a back bond); the atom's bonds to the solid: 2)", "what_changes": "the atom's end groups", "here": "F₂"}, {"series": "A molecule breaks one of a surface atom's bonds (the etchant: H₂O; the proton's relay: H₂O; the surface: α-quartz SiO₂(0001) with 9.7 geminal silanols per nm²; the site: 1; the atom's end groups at first: F₂; the kind of bond: one to the solid; the earlier steps' gas: HF)", "what_changes": "the number of earlier steps on that atom", "here": "0, (*O)₂SiF₂, bond to *O (a back bond)"}], "method": {"slab": "The slab was cut from the bulk crystal, with five planes of Si. Its lowest layers are held at the bulk's places, and their cut bonds are capped with OH. Its top was annealed with the learned potential PET-MAD-S 1.6, and r²SCAN+rVV10 then chose among several forms. For this record DFT relaxed all but the 56 held atoms of the slab's 145 (Si₃₅H₂₆O₈₂F₂), in a periodic cell of 12.88 by 12.88 Å at 120° (1.44 nm²) that is 25 Å high. The cell's sides and the held atoms' places were set beforehand, with our DFT code, another plane-wave PAW code.", "dft": "Plane-wave PAW DFT in VASP 6.6.1, with a cutoff of 500 eV, the Γ point alone, Gaussian smearing of 0.01 eV and a dipole correction. Each gas is one molecule in a box, at the same cutoff. The PAW datasets are VASP's F_GW_new, H_GW, O_GW_new and Si, whose projectors are applied in real space on slabs. Structures were converged on r²SCAN+rVV10's own forces, to 0.03 eV/Å unless a doubt says otherwise, by our optimiser, in which a learned potential only chooses the next point. Each energy is then a single point from a fresh start, with its total moment held at a whole number. Where a closed shell on a slab had orbitals that polarise easily, or a narrow gap, a start with opposed moments was tried too, and a triplet if that won, if the gap was narrow or, in r²SCAN+rVV10, if one atom had filled and empty levels close together. A molecule with a small gap was tried at other total moments. Other methods began from r²SCAN+rVV10's moments, and on a slab kept an open shell's total. The lowest state is given, and that search can miss a lower one. The values in HSE06-D3(BJ), rev-vdW-DF2 and RPBE are such single points on r²SCAN+rVV10's structures, and not those methods' own minima or saddles. RPBE has no dispersion term, so can put a state that dispersion binds, as it does a large adsorbed molecule, far too high. Short launches in RPBE start each run, seed its spins, and print the charges of r²SCAN+rVV10's orbitals, which they then hold still. Their energies and forces, of which VASP can warn, aren't used. HSE06's exact exchange is on VASP's coarser grid (PRECFOCK = Fast), which by an estimate puts about 1% of such cases off by 0.02 to 0.05 eV, or over 10% of a small value.", "search": "Paths were searched with the potential PET-MAD (PET-MAD-S 1.6, learned from r²SCAN without spin), with D3(BJ) added. From 2 choices of reacting atoms it relaxed 230 poses with the bonds half made, tried to climb from 29 of them to saddles, and drove the bonds from 16 other starts, and found 31 paths, repeats included. 9 of the lowest paths were then tried in DFT. The record gives one that runs downhill from the gas if there is one, and otherwise the lowest, preferring those without side reactions. Each saddle has a negative curvature in DFT, and was followed down on both sides. A lower path, or another reaction altogether, may exist. Any barrier between the gas and the path's start wasn't searched for in DFT. Beside those counts, a second search from 40 new starts, with another learned potential, offered DFT two further paths. The lowest product was also sought by a second search, from new starts. Adsorbed forms were then sought again, by 236 relaxations on PET-MAD, this time also keeping those in which a proton passes to a base. DFT relaxed none of the new forms.", "clusters": "A value “on a cluster” is the slab's in HSE06-D3(BJ), plus the named method's less HSE06-D3(BJ)'s on H8F2O4Si2, which is cut from each structure around the reacting atoms, with H on its 4 cut bonds. A gas is its own cluster. Those runs are PySCF's, all-electron and scalar-relativistic (X2C), with density fitting and no counterpoise correction. The functionals are in x2c-TZVPPall with added diffuse functions, and the VV10 and rVV10 terms are evaluated on densities that were converged without them. CCSD(T) is on restricted Hartree–Fock orbitals in x2c-TZVPPall, with a frozen core, and without the empty natural orbitals that MP2 and HSE06 hardly fill. MP2 adds those orbitals and the step to x2c-QZVPPall with diffuse functions, without extrapolating. Whatever the cluster leaves out, such as most of a molecule's binding by dispersion, stays the hybrid's. As a test of the cut, the change from r²SCAN+rVV10 to HSE06-D3(BJ) in the barrier differs by 0.02 eV between cluster and slab, or 1% of that value. In six steps of deposition, ωB97M-V's values on a cluster lay a mean 0.07 eV (6%) from its values on the whole slab in our DFT code, mostly binding more, and 0.19 eV (25%) for one adsorption.", "zero_point_terms": "They are harmonic, from the vibrations of 12 atoms at and around the reacting bonds, with all the others held. DFT's are from central differences of 0.03 Å, which soften the turning of an X–H, so that a free H₂'s or HF's reads up to about 200i cm⁻¹. "}, "known_errors": ["Where 17 saddles from the same search were set against experiments, mostly for small molecules on silicon and metals, r²SCAN+rVV10's energy from the gas was off by 0.38 eV on average (70% of their mean size), and too low in 16. Against seven measured activation energies of eliminations from silanes, halodisilanes and germanes in the gas, r²SCAN+rVV10 with zero-point terms was off by 0.18 eV on average (8%), and missed our mark on the changes between like reactions (0.28 eV off, or about 100% of their mean size). On those molecules ωB97M-V (7%) and CCSD(T) (5%) met our marks. The highest step of one atom's removal didn't predict the measured activation energies of eight whole etches of Si and SiO₂, and missed our mark. Three of those, all by halogens or their atoms, had a stage for which no path to a stable product was found, and the other five were off by 0.8 eV on average (about 80%). These checks, and any counts of repeated searches, are from calculations in our DFT code, another code. The quickest 26 of 28 steps that were searched afresh in both codes had the same sort of outcome, though in one a search found only a part of the path. Their r²SCAN+rVV10 barriers and other energies differed by a mean 0.018 eV (under 2%), and by at most 0.05 eV but for two reaction energies (0.13 and 0.28 eV), whose searches probably found different products. The other 2 weren't compared.", "In a random 44 steps with a whole barrier, a harder search from another seed moved that by a mean 0.04 eV (3%), and lowered no highest saddle by over 0.05 eV, but in two it found only a barrier 0.3 or 0.5 eV (5 or 48%) higher. Of eight with a partial or stray path, it lowered one by 1.05 eV (75% of those barriers' mean). Of 11 with no barrier, it gave a saddle in one. ", "Energies are electronic ones, extrapolated to no smearing, with no zero-point, thermal or entropy terms and no spin–orbit coupling. They hold for this slab and coverage, and the slab's size wasn't varied for this case.", "A lower adsorbed form may still lie nearby. "], "reacting_bonds": {"mechanism_searched": "The reacting Si atom gains OH, and the O atom from which it parts gains H. The proton goes by way of a second H₂O, which takes it and gives up one of its own.", "site_and_mechanism": "by a relay", "bonds_to_form": ["Si85–O146", "O149–H147", "O78–H150"], "bonds_to_break": ["O146–H147", "O149–H150", "Si85–O78"]}, "outcome": "One saddle was found on the path.", "values": [{"quantity": "barrier", "definition": "The energy of the saddle less that of the adsorbed complex. The path itself starts 0.20 eV above the latter, and no barrier between those two was calculated.", "eV": {"r²SCAN+rVV10": 1.34, "CCSD(T) on a cluster": 1.69, "HSE06-D3(BJ)": 1.54, "rev-vdW-DF2": 1.36, "RPBE": 1.99, "ωB97M-V on a cluster": 1.54}, "agreement": "The slab's 3 methods with dispersion span 0.20 eV, or 15% of r²SCAN+rVV10's value.", "zero_point_term_to_add_eV": {"r²SCAN+rVV10": -0.03}}, {"quantity": "saddle's energy from the gas", "definition": "The energy of the saddle less that of the reactants apart. It's negative where the saddle lies below the gas's level.", "eV": {"r²SCAN+rVV10": 0.06, "CCSD(T) on a cluster": 0.53, "HSE06-D3(BJ)": 0.36, "rev-vdW-DF2": 0.19, "RPBE": 1.44, "ωB97M-V on a cluster": 0.38}, "agreement": "The slab's 3 methods with dispersion agree on the sign, and span 0.30 eV. RPBE, without dispersion, has the same sign as r²SCAN+rVV10.", "zero_point_term_to_add_eV": {"r²SCAN+rVV10": 0.16}}, {"quantity": "reverse barrier", "definition": "The energy of the saddle less that of the path's end.", "eV": {"r²SCAN+rVV10": 0.79, "CCSD(T) on a cluster": 0.98, "HSE06-D3(BJ)": 0.86, "rev-vdW-DF2": 0.7, "RPBE": 0.97, "ωB97M-V on a cluster": 0.9}, "agreement": "The slab's 3 methods with dispersion span 0.16 eV, or 20% of r²SCAN+rVV10's value.", "zero_point_term_to_add_eV": {"r²SCAN+rVV10": -0.06}}, {"quantity": "adsorption energy", "definition": "The energy of the adsorbed complex less that of the reactants apart. It's negative where the gas binds, before it reacts. Only places near the reacting sites were searched.", "eV": {"r²SCAN+rVV10": -1.28, "CCSD(T) on a cluster": -1.15, "HSE06-D3(BJ)": -1.17, "rev-vdW-DF2": -1.18, "RPBE": -0.55, "ωB97M-V on a cluster": -1.16}, "agreement": "The slab's 3 methods with dispersion agree on the sign, and span 0.11 eV, or 9% of r²SCAN+rVV10's value. RPBE, without dispersion, has the same sign as r²SCAN+rVV10.", "zero_point_term_to_add_eV": {"r²SCAN+rVV10": 0.19}}, {"quantity": "reaction energy", "definition": "The energy of the products apart less that of the reactants apart. It's negative where the step releases energy. The surface after was relaxed from this path's end, and may not be in its lowest form.", "eV": {"r²SCAN+rVV10": -0.07, "CCSD(T) on a cluster": 0.12, "HSE06-D3(BJ)": 0.09, "rev-vdW-DF2": 0.06, "RPBE": 0.58, "ωB97M-V on a cluster": 0.07}, "agreement": "The slab's 3 methods with dispersion disagree on the sign, and span 0.16 eV. RPBE, without dispersion, has the opposite sign to r²SCAN+rVV10. CCSD(T) on a cluster has the opposite sign to r²SCAN+rVV10. ωB97M-V on a cluster has the opposite sign to r²SCAN+rVV10.", "zero_point_term_to_add_eV": {"r²SCAN+rVV10": 0.1}}, {"quantity": "reaction energy to the lowest product found", "definition": "The same equation's energy, to the lowest product of a separate search over sites and conformers, which a learned potential proposed and DFT relaxed. No path to that product was calculated. This case's series take this value. Its route or site: by a relay. In it O77 is bonded to H150 and Si70; Si85 is bonded to F145, F144, O78 and O146; O146 is bonded to H148 and Si85; H150 is bonded to O77.", "eV": {"r²SCAN+rVV10": -0.47, "HSE06-D3(BJ)": -0.33, "rev-vdW-DF2": -0.37, "RPBE": 0.05}, "agreement": "The slab's 3 methods with dispersion agree on the sign, and span 0.14 eV, or 30% of r²SCAN+rVV10's value. RPBE, without dispersion, has the opposite sign to r²SCAN+rVV10."}, {"quantity": "reaction energy before anything leaves", "definition": "The energy of the path's end less that of the reactants apart.", "eV": {"r²SCAN+rVV10": -0.73, "CCSD(T) on a cluster": -0.44, "HSE06-D3(BJ)": -0.5, "rev-vdW-DF2": -0.52, "RPBE": 0.47, "ωB97M-V on a cluster": -0.52}, "agreement": "The slab's 3 methods with dispersion agree on the sign, and span 0.23 eV, or 32% of r²SCAN+rVV10's value. RPBE, without dispersion, has the opposite sign to r²SCAN+rVV10.", "zero_point_term_to_add_eV": {"r²SCAN+rVV10": 0.23}}, {"quantity": "desorption energy of what leaves", "definition": "The energy of the products apart less that of the path's end. It includes the surface's relaxation afterwards, and no barrier to it was searched for. In r²SCAN+rVV10 its surface after the step lies 0.41 eV above the lowest product found, so a better way to the gas may need up to that much less.", "eV": {"r²SCAN+rVV10": 0.66, "CCSD(T) on a cluster": 0.56, "HSE06-D3(BJ)": 0.58, "rev-vdW-DF2": 0.58, "RPBE": 0.12, "ωB97M-V on a cluster": 0.59}, "agreement": "The slab's 3 methods with dispersion agree on the sign, and span 0.08 eV, or 12% of r²SCAN+rVV10's value. RPBE, without dispersion, has the same sign as r²SCAN+rVV10.", "zero_point_term_to_add_eV": {"r²SCAN+rVV10": -0.12}}], "rate_constants": {"about": "log₁₀ of rates in s⁻¹ over one saddle at one site, by harmonic transition-state theory. Each takes its method's energies, and r²SCAN+rVV10's quantum vibrations of the atoms that the zero-point terms cover, with those under 50 cm⁻¹ raised to that. The spread is that of the methods with dispersion. It isn't the whole error, since tunnelling, other paths, anharmonic motion and the other atoms' entropy are left out. None is given where a barrier is too low for the theory, or from a molecule that the method binds by under 3kT. They haven't been checked against measurements, and aren't rates of growth or etching.", "tables": [{"of": "From the adsorbed complex over the saddle. The molecule can desorb instead, so this doesn't rank gases by how readily they react.", "rates": [{"celsius": 25, "log10_per_second": {"r²SCAN+rVV10": -11.5, "CCSD(T) on a cluster": -17.3, "HSE06-D3(BJ)": -14.7, "rev-vdW-DF2": -11.8, "RPBE": -22.4, "ωB97M-V on a cluster": -14.9}, "spread_in_decades": 5.8}, {"celsius": 250, "log10_per_second": {"r²SCAN+rVV10": -2.4, "CCSD(T) on a cluster": -5.8, "HSE06-D3(BJ)": -4.3, "rev-vdW-DF2": -2.6, "RPBE": -8.7, "ωB97M-V on a cluster": -4.4}, "spread_in_decades": 3.4}, {"celsius": 600, "log10_per_second": {"r²SCAN+rVV10": 2.2, "CCSD(T) on a cluster": 0.3, "HSE06-D3(BJ)": 1.1, "rev-vdW-DF2": 2.1, "RPBE": -1.5, "ωB97M-V on a cluster": 1.1}, "spread_in_decades": 1.9}]}, {"of": "Backwards from the path's end over the saddle. The molecule can desorb instead, so this doesn't rank gases by how readily they react.", "rates": [{"celsius": 25, "log10_per_second": {"r²SCAN+rVV10": -0.3, "CCSD(T) on a cluster": -3.4, "HSE06-D3(BJ)": -1.4, "rev-vdW-DF2": 1.2, "RPBE": null, "ωB97M-V on a cluster": -2.1}, "spread_in_decades": 4.6}, {"celsius": 250, "log10_per_second": {"r²SCAN+rVV10": 4.8, "CCSD(T) on a cluster": 3.1, "HSE06-D3(BJ)": 4.2, "rev-vdW-DF2": 5.7, "RPBE": null, "ωB97M-V on a cluster": 3.8}, "spread_in_decades": 2.6}, {"celsius": 600, "log10_per_second": {"r²SCAN+rVV10": 7.5, "CCSD(T) on a cluster": 6.5, "HSE06-D3(BJ)": 7.1, "rev-vdW-DF2": 8.0, "RPBE": null, "ωB97M-V on a cluster": 6.9}, "spread_in_decades": 1.5}]}]}, "states": {"about": "All of these are r²SCAN+rVV10's, unless a key names another method. An atom's number is its place in the cell, and a bonded neighbour is any atom within about 1.3 times the sum of the covalent radii, which at a saddle can be a mere contact. Energies count from the surface before the step, with any arriving gas far away. An imaginary wavenumber is from DFT's curvature along a direction that the optimiser's model gave, so its size is roughly a lower limit. Stiff vibrations are the harmonic ones above 1300 cm⁻¹, of the atoms around the reacting bonds alone. A slab's gap and edges are those of the whole thin slab at its k-points, surface states and underside included, so they aren't the material's own. Where a molecule has no bound empty level, its LUMO is a state of its box. The dipole is the whole cell's, and is positive where its positive end is on top. Bader's charges are from VASP's smooth valence density, in basins that critic2 found, and in tests lay up to 0.23 e from those of our DFT code (about 6% of Si's, and 10% of H's). ", "in_order": [{"state": "the surface before the step", "is": "a minimum", "lengths_Å": {"Si85–O78": 1.6}, "bonded_neighbours_Å": {"O78": "Si85 1.60, Si66 1.63", "Si85": "F145 1.58, F144 1.58, O77 1.60, O78 1.60"}, "bader_charges_e": {"O78": -1.63, "Si85": 3.27}, "gap_eV": {"r²SCAN+rVV10": 6.22, "HSE06-D3(BJ)": 7.41}, "band_edges_from_the_vacuum_eV": {"r²SCAN+rVV10": {"highest_filled": -8.17, "lowest_empty": -1.95}, "HSE06-D3(BJ)": {"highest_filled": -9.11, "lowest_empty": -1.7}}, "dipole_e_Å": -0.09, "angles_deg": {"Si85–O78–Si66": 138}}, {"state": "the first arriving gas", "is": "a molecule of H₂O", "lengths_Å": {"O146–H147": 0.96}, "stiff_vibrations_per_cm": [1629, 3778, 3882], "bonded_neighbours_Å": {"O146": "H147 0.96, H148 0.96", "H147": "O146 0.96"}, "bader_charges_e": {"O146": -1.25, "H147": 0.62}, "homo_lumo_gap_eV": {"r²SCAN+rVV10": 7.19, "HSE06-D3(BJ)": 7.95}}, {"state": "the second arriving gas", "is": "a molecule of H₂O", "lengths_Å": {"O149–H150": 0.96}, "stiff_vibrations_per_cm": [1629, 3778, 3882], "bonded_neighbours_Å": {"O149": "H150 0.96, H151 0.96", "H150": "O149 0.96"}, "bader_charges_e": {"O149": -1.25, "H150": 0.62}, "homo_lumo_gap_eV": {"r²SCAN+rVV10": 7.19, "HSE06-D3(BJ)": 7.95}}, {"state": "the adsorbed complex", "is": "a minimum off the path, the lowest that was found with the gas whole, which may lie at another site", "energy_eV": -1.28, "lengths_Å": {"O149–H147": 5.84, "O146–H147": 0.97, "O149–H150": 0.98, "O149–H128": 1.62, "O146–H127": 1.73}, "stiff_vibrations_per_cm": [1633, 1643, 3479, 3622, 3838, 3842], "bonded_neighbours_Å": {"H127": "O121 0.99", "H128": "O122 1.00", "O146": "H148 0.96, H147 0.97", "H147": "O146 0.97", "O149": "H151 0.96, H150 0.98", "H150": "O149 0.98"}, "bader_charges_e": {"H127": 0.69, "H128": 0.71, "O146": -1.32, "H147": 0.69, "O149": -1.29, "H150": 0.67, "sum over the atoms from the gas": 0.05}, "gap_eV": {"r²SCAN+rVV10": 6.32, "HSE06-D3(BJ)": 7.49}, "dipole_e_Å": 0.2}, {"state": "the path's start", "is": "a minimum", "energy_eV": -1.08, "lengths_Å": {"Si85–O146": 3.55, "O149–H147": 2.09, "O78–H150": 2.07, "O146–H147": 0.97, "O149–H150": 0.97, "Si85–O78": 1.61}}, {"state": "the saddle", "is": "a saddle", "energy_eV": 0.06, "lengths_Å": {"Si85–O146": 1.79, "O149–H147": 0.98, "O78–H150": 1.21, "O146–H147": 1.95, "O149–H150": 1.22, "Si85–O78": 1.75}, "angles_deg": {"H147–O146–Si85": 98, "O78–Si85–O146": 83, "O146–H147–O149": 123, "H150–O149–H147": 96, "O149–H150–O78": 168, "Si85–O78–H150": 102}, "imaginary_wavenumber_per_cm": 238, "stiff_vibrations_per_cm": [1488, 1586, 1715, 2990, 3492, 3781], "bonded_neighbours_Å": {"O78": "H150 1.21, Si66 1.67, Si85 1.75", "Si85": "F144 1.62, F145 1.62, O77 1.69, O78 1.75, O146 1.79", "O146": "H148 0.96, Si85 1.79", "H147": "O149 0.98", "O149": "H147 0.98, H151 1.01, H150 1.22", "H150": "O78 1.21, O149 1.22"}, "bader_charges_e": {"O78": -1.56, "Si85": 3.27, "O146": -1.4, "H147": 0.7, "O149": -1.32, "H150": 0.65}, "gap_eV": {"r²SCAN+rVV10": 6.19, "HSE06-D3(BJ)": 7.33}, "dipole_e_Å": 0.26}, {"state": "the path's end", "is": "a minimum", "energy_eV": -0.73, "lengths_Å": {"Si85–O146": 1.62, "O149–H147": 0.96, "O78–H150": 0.98, "O146–H147": 3.68, "O149–H150": 1.86, "Si85–O78": 2.8}, "stiff_vibrations_per_cm": [1636, 3321, 3429, 3494, 3819], "bonded_neighbours_Å": {"O78": "H150 0.98, Si66 1.62", "Si85": "F144 1.58, F145 1.58, O77 1.62, O146 1.62", "O146": "H148 0.98, Si85 1.62", "H147": "O149 0.96", "O149": "H147 0.96, H151 0.99", "H150": "O78 0.98"}, "bader_charges_e": {"O78": -1.48, "Si85": 3.26, "O146": -1.5, "H147": 0.66, "O149": -1.32, "H150": 0.67}, "gap_eV": {"r²SCAN+rVV10": 6.29, "HSE06-D3(BJ)": 7.46}, "dipole_e_Å": 0.18}, {"state": "the surface after the step", "is": "a minimum", "lengths_Å": {"Si85–O146": 1.62, "O78–H150": 0.97, "Si85–O78": 2.87}, "stiff_vibrations_per_cm": [3402, 3700], "bonded_neighbours_Å": {"O78": "H150 0.97, Si66 1.63", "Si85": "F145 1.58, F144 1.59, O146 1.62, O77 1.62", "O146": "H148 0.98, Si85 1.62", "H150": "O78 0.97"}, "bader_charges_e": {"O78": -1.48, "Si85": 3.26, "O146": -1.5, "H150": 0.67}, "gap_eV": {"r²SCAN+rVV10": 6.28, "HSE06-D3(BJ)": 7.46}, "band_edges_from_the_vacuum_eV": {"r²SCAN+rVV10": {"highest_filled": -8.19, "lowest_empty": -1.91}, "HSE06-D3(BJ)": {"highest_filled": -9.12, "lowest_empty": -1.65}}, "dipole_e_Å": -0.06}, {"state": "the leaving gas", "is": "a molecule of H₂O", "lengths_Å": {"O149–H147": 0.96}, "stiff_vibrations_per_cm": [1636, 3785, 3889], "bonded_neighbours_Å": {"H147": "O149 0.96", "O149": "H151 0.96, H147 0.96"}, "bader_charges_e": {"H147": 0.62, "O149": -1.24}, "homo_lumo_gap_eV": {"r²SCAN+rVV10": 7.19, "HSE06-D3(BJ)": 7.96}}]}, "structures": {"about": "Positions in Å of the reacting groups and the atoms that hold them, with the vacuum along +z. The minima and saddles are r²SCAN+rVV10's. The slab is periodic in its plane, so two bonded atoms may be printed a cell apart.", "the path's start": "Si66 4.19 1.01 12.52; O77 1.43 -1.00 12.98; O78 3.72 0.06 13.77; Si85 2.47 -0.86 14.18; F144 1.77 -0.21 15.44; F145 3.00 -2.26 14.67; O146 4.45 -1.38 17.08; H147 4.10 -0.49 17.21; H148 3.69 -1.96 16.96; O149 3.94 1.44 16.43; H150 4.08 0.95 15.60; H151 3.09 1.88 16.24", "the saddle": "Si66 4.16 1.00 12.51; O77 1.60 -0.96 13.00; O78 3.68 0.10 13.83; Si85 2.54 -1.09 14.40; F144 1.50 -0.29 15.35; F145 2.52 -2.71 14.32; O146 3.69 -1.27 15.74; H147 3.59 0.55 16.43; H148 3.47 -2.05 16.25; O149 3.81 1.35 15.90; H150 3.87 0.76 14.83; H151 2.97 1.89 15.74", "the path's end": "Si66 4.21 1.06 12.54; O77 1.37 -1.22 13.39; O78 3.88 0.14 13.84; Si85 1.80 -1.37 14.94; F144 1.76 0.07 15.61; F145 0.75 -2.18 15.80; O146 3.23 -2.09 15.23; H147 3.63 1.11 17.01; H148 3.09 -3.04 15.44; O149 3.84 1.65 16.24; H150 3.88 0.62 14.69; H151 2.98 2.03 15.93"}, "run_times": ["search for the lowest product with the learned potential PET-MAD and D3(BJ), 2 runs (148 to 151 atoms): 568 to 772 s each on 16 vCPUs (AMD EPYC, Intel Xeon).", "search for the step's paths with the learned potential PET-MAD and D3(BJ) (151 atoms): 13,668 s on 16 vCPUs (AMD EPYC).", "starts for a second search with the learned potential PET-MAD and D3(BJ) (151 atoms): 375 s on 8 vCPUs (Intel Xeon).", "searches for saddles and their ends with a learned potential, and not DFT (151 atoms): 328 s on one shared H100.", "single points on a second search's paths with the learned potential PET-MAD and D3(BJ) (151 atoms): 362 s on 4 vCPUs (AMD EPYC).", "first guesses at the step's saddles with the learned potential PET-MAD and D3(BJ) (148 atoms): 631 s on 16 vCPUs (AMD EPYC).", "relaxations with a learned potential, and not DFT (148 atoms): 46 s on one shared H100.", "checks of the proposed structures with the learned potential PET-MAD and D3(BJ) (148 atoms): 26 s on 8 vCPUs (AMD EPYC).", "search for adsorbed complexes with the learned potential PET-MAD and D3(BJ), 2 runs (151 atoms): 1,489 to 1,578 s each on 16 vCPUs (AMD EPYC).", "single points of a molecule or a capped cluster in HSE06-D3(BJ), ωB97M-V, r²SCAN+rVV10, in a triple-zeta basis, in PySCF, 7 runs (3 to 16 atoms): 9 to 108 s each on 8 vCPUs (AMD EPYC, Intel Xeon).", "CCSD(T) of a molecule or a capped cluster in a triple-zeta basis, with MP2 in a quadruple-zeta one, in PySCF, 3 runs (3 to 10 atoms): 6 to 108 s each on 8 vCPUs (AMD EPYC, Intel Xeon).", "CCSD(T) of a molecule or a capped cluster in a triple-zeta basis, with MP2 in a quadruple-zeta one, in PySCF, 4 runs (13 to 16 atoms): 180 to 511 s each on 16 vCPUs (AMD EPYC, Intel Xeon)."]}